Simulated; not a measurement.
{"series": "Permittivity and gap: rock-salt MO with 2 Ba for M in 16 formula units, with its cations in a quasi-random order, stress-free", "what_changes": "M", "about": "These values are gathered from the members' own records, and the series may have further members that aren't given here. A pair of members is compared in the methods that have both. The methods disagree on it if two put it in opposite orders, each by more than any stated margin, and it's otherwise too close to tell if one is within that margin. Signs are counted likewise. A percentage is null where the mean size is within the margin. Agreement between methods doesn't show that they're right.", "quantities": [{"quantity": "1000 over the mean static permittivity", "methods_and_checks": [{"for": ["Ca", "Sr"], "about": "DFT in VASP at 0 K, in small ordered cells, from structures that the learned potential PET-MAD proposed. Each functional has its own relaxations. Of the checks against measurements that bear on such cells, r²SCAN+rVV10 passed 2 and missed 1, as the members' records say. It missed the check of changes with doping and alloying. A doped cell is one arrangement in one shape of cell, either of which can decide the sign of a change."}, {"for": ["Mg"], "about": "DFT in VASP at 0 K, in small ordered cells, from structures that the learned potential PET-MAD proposed. Each functional has its own relaxations. Of the checks against measurements that bear on such cells, r²SCAN+rVV10 passed 2 and missed 1, as the members' records say. It missed the check of changes with doping and alloying. A doped cell is one arrangement in one shape of cell, either of which can decide the sign of a change. Measured films of about Mg₁₃Be₃O₁₆ have a permittivity of 18 (Lee and others), nearly twice MgO's, which this method misses: r²SCAN+rVV10 gives about 9.6, against MgO's 9.5."}], "members": [{"member": "Ca", "r²SCAN+rVV10": 46.8, "PBEsol": 39.0, "LDA": 40.0}, {"member": "Mg", "note": "By formal charges, its ions' shifts give a polarisation in µC/cm² of 48.3 in r²SCAN+rVV10, 45.9 in PBEsol and 46.8 in the LDA. Its own record lists a doubt.", "r²SCAN+rVV10": 86.2, "PBEsol": 80.5, "LDA": 85.3}, {"member": "Sr", "r²SCAN+rVV10": 49.6, "PBEsol": 41.7, "LDA": 44.2}], "agreement": {"margin": 0.7, "all methods": {"on_each_member's_sign": {"agree": 3, "disagree": 0}, "on_each_pair's_order": {"agree": 3, "disagree": 0}}, "PBEsol against r²SCAN+rVV10": {"on_each_member's_sign": {"agree": 3, "disagree": 0}, "on_each_pair's_order": {"agree": 3, "disagree": 0}, "mean_difference": -7.13, "mean_absolute_difference_as_percent_of_the_mean_size": 11.7, "mean_absolute_difference_in_changes_between_members_as_percent_of_their_mean_size": 5.6}, "LDA against r²SCAN+rVV10": {"on_each_member's_sign": {"agree": 3, "disagree": 0}, "on_each_pair's_order": {"agree": 3, "disagree": 0}, "mean_difference": -4.37, "mean_absolute_difference_as_percent_of_the_mean_size": 7.2, "mean_absolute_difference_in_changes_between_members_as_percent_of_their_mean_size": 15.0}}}, {"quantity": "the permittivity between fields of ±1 MV/cm along the most polarisable axis", "methods_and_checks": ["DFT in VASP at 0 K, in small ordered cells, from structures that the learned potential PET-MAD proposed. Each functional has its own relaxations. For such cells it has no check against measurements. A doped cell is one arrangement in one shape of cell, either of which can decide the sign of a change."], "members": [{"member": "Ca", "r²SCAN+rVV10": 23.0, "PBEsol": 28.4, "LDA": 28.4}, {"member": "Mg", "note": "Its own record lists a doubt.", "r²SCAN+rVV10": 12.4, "PBEsol": 13.3, "LDA": 12.6}, {"member": "Sr", "r²SCAN+rVV10": 20.4, "PBEsol": 24.2, "LDA": 23.0}], "agreement": {"margin": 0.7, "all methods": {"on_each_member's_sign": {"agree": 3, "disagree": 0}, "on_each_pair's_order": {"agree": 3, "disagree": 0}}, "PBEsol against r²SCAN+rVV10": {"on_each_member's_sign": {"agree": 3, "disagree": 0}, "on_each_pair's_order": {"agree": 3, "disagree": 0}, "mean_difference": 3.37, "mean_absolute_difference_as_percent_of_the_mean_size": 18.1, "mean_absolute_difference_in_changes_between_members_as_percent_of_their_mean_size": 42.5}, "LDA against r²SCAN+rVV10": {"on_each_member's_sign": {"agree": 3, "disagree": 0}, "on_each_pair's_order": {"agree": 3, "disagree": 0}, "mean_difference": 2.73, "mean_absolute_difference_as_percent_of_the_mean_size": 14.7, "mean_absolute_difference_in_changes_between_members_as_percent_of_their_mean_size": 49.1}}}, {"quantity": "the gap, in eV", "methods_and_checks": ["DFT in VASP at 0 K, in small ordered cells, from structures that the learned potential PET-MAD proposed. Each functional has its own relaxations, but for the hybrids and any G₀W₀, which are on the r²SCAN+rVV10 structures. Of the checks against measurements that bear on such cells, HSE06 passed 1 and missed none, as the members' records say. A doped cell is one arrangement in one shape of cell, either of which can decide the sign of a change."], "members": [{"member": "Ca", "r²SCAN+rVV10": 3.61, "PBEsol": 3.05, "LDA": 2.88, "HSE06": 4.77, "dielectric-dependent hybrid": 5.53}, {"member": "Mg", "note": "Its own record lists a doubt.", "r²SCAN+rVV10": 3.77, "PBEsol": 2.99, "LDA": 3.17, "HSE06": 4.68, "dielectric-dependent hybrid": 5.7}, {"member": "Sr", "r²SCAN+rVV10": 3.36, "PBEsol": 2.83, "LDA": 2.69, "HSE06": 4.44, "dielectric-dependent hybrid": 5.21}], "agreement": {"margin": 0.02, "all methods": {"on_each_member's_sign": {"agree": 3, "disagree": 0}, "on_each_pair's_order": {"agree": 2, "disagree": 1}}, "PBEsol against r²SCAN+rVV10": {"on_each_member's_sign": {"agree": 3, "disagree": 0}, "on_each_pair's_order": {"agree": 2, "disagree": 1}, "mean_difference": -0.623, "mean_absolute_difference_as_percent_of_the_mean_size": 17.4, "mean_absolute_difference_in_changes_between_members_as_percent_of_their_mean_size": 61.0}, "LDA against r²SCAN+rVV10": {"on_each_member's_sign": {"agree": 3, "disagree": 0}, "on_each_pair's_order": {"agree": 3, "disagree": 0}, "mean_difference": -0.667, "mean_absolute_difference_as_percent_of_the_mean_size": 18.6, "mean_absolute_difference_in_changes_between_members_as_percent_of_their_mean_size": 31.7}, "HSE06 against r²SCAN+rVV10": {"on_each_member's_sign": {"agree": 3, "disagree": 0}, "on_each_pair's_order": {"agree": 2, "disagree": 1}, "mean_difference": 1.05, "mean_absolute_difference_as_percent_of_the_mean_size": 29.3, "mean_absolute_difference_in_changes_between_members_as_percent_of_their_mean_size": 61.0}, "dielectric-dependent hybrid against r²SCAN+rVV10": {"on_each_member's_sign": {"agree": 3, "disagree": 0}, "on_each_pair's_order": {"agree": 3, "disagree": 0}, "mean_difference": 1.9, "mean_absolute_difference_as_percent_of_the_mean_size": 53.1, "mean_absolute_difference_in_changes_between_members_as_percent_of_their_mean_size": 19.5}}}]}